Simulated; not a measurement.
{"formula": "Sc6ZnBi2", "space_group": "P-62m", "property": "plasma frequency and Fermi velocity", "method": {"name": "r²SCAN", "program": "The DFT code and BoltzTraP2 26.3.1", "known_error": "In our tests on 28 metals, its plasma frequencies missed the measured ones by 13% in the median and were mostly too high, most of all in the magnets Fe and FeSn, at 1.7 and 2.6 times the measured."}, "notes": ["BoltzTraP2 interpolated the bands from 108 irreducible k-points. The sums over the Fermi surface are at 300 K, without spin–orbit coupling. The plasma frequency is Drude's, unscreened. All electrons are taken to have one mean free path λ, which isn't calculated. Correlations that make electrons heavier are left out.", "These are the figures of the magnetic order that is given, and can change much with that order.", "The remaining notes are on the crystal's structure and ground state.", "r²SCAN can give a metal moments that are too large, or that the real one lacks, and can choose the wrong order."], "structure": {"cell": {"a": 7.714, "c": 4.153}, "sites": [["Sc", "3f", 0.3992, 0, 0], ["Sc", "3g", 0.7646, 0, 0.5], ["Zn", "1a", 0, 0, 0], ["Bi", "2d", "1/3", "2/3", 0.5]], "relaxed_in": "r²SCAN", "starting_structure": "a calculated one from the Alexandria database"}, "values": {"plasma_frequency_eV": 1.55, "rms_fermi_velocity_1e5_m_per_s": 2.16, "resistivity_times_mean_free_path_1e-16_ohm_m2": 47.3, "lowest_plasma_frequency_eV": 1.31, "highest_plasma_frequency_eV": 1.95, "resistivity_times_mean_free_path_along_best_axis_1e-16_ohm_m2": 29.3, "resistivity_times_mean_free_path_along_worst_axis_1e-16_ohm_m2": 68.4, "spin_polarisation_of_current_percent": 62}, "ground_state": {"method": "r²SCAN", "program": "dft", "energy_above_hull_meV_per_atom": 13, "magnetic_order": "ferromagnetic"}, "notes_on_the_results": {"notes": ["The plasma frequency is 1.31 eV in the ab plane and 1.95 along c, with a root mean square of 1.55.", "The resistivity times λ is 68.4 × 10⁻¹⁶ Ω m² in the ab plane and 29.3 along c, with a harmonic mean of 47.3.", "The mean plasma frequency is 1.40 eV for the majority spin and 0.68 eV for the minority spin, which add in squares. In these sums the two spins have 0.38 and 0.09 states per eV and atom, with root-mean-square velocities of 2.17 and 2.11 × 10⁵ m/s. With one relaxation time, the current's spin polarisation is 62%, in favour of the majority spin."]}, "run_times": {"this_property": ["r²SCAN single point with band energies, 3 runs (9 atoms, 588 k-points, spin-polarised): from 23 s (bands at 42 k-points) to 59 s (bands at 320 k-points) on 16 vCPUs (AMD EPYC), summing to 1.9 min.", "BoltzTraP2, band interpolation and Boltzmann transport, 2 runs (9 atoms, 13 bands): 3 s (42 irreducible k-points) and 4 s (108 irreducible k-points) on 4 vCPUs (AMD EPYC).", "Together these used 30 vCPU-minutes."]}}